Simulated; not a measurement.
{"formula": "PtO2", "space_group": "P-3m1", "property": "spin–orbit splittings at the band edges", "method": {"name": "r²SCAN with spin–orbit coupling", "program": "dft", "known_error": "In our tests on 11 semiconductors with no atom heavier than tellurium, r²SCAN's split-off energies were typically 5% under the measured ones (in Carrier and Wei, arXiv:cond-mat/0403409), while its gaps are usually too narrow, and its spin splittings have had only one test against measurement (Sakano et al., arXiv:1205.3005)."}, "notes": ["The bands, and so the gap, were made self-consistent with spin–orbit coupling, with no atom moved.", "The crystal has an inversion, which with time reversal keeps every level twofold, so no band's spins are split.", "Coordinates of k are in the reciprocal axes of the conventional cell.", "The remaining notes are on the crystal's structure and ground state.", "A real form can lie above another if it is made at high pressure or temperature. DFT can also misrank two forms, as r²SCAN puts rutile above anatase, and hcp Co above bcc.", "In our tests on compounds of Rh, Ir, Pd, Pt or Au with oxygen or a halogen, the gap in r²SCAN+rVV10 was typically 30 to 50% narrower than HSE06's, which may itself be too wide."], "structure": {"cell": {"a": 3.122, "c": 4.024}, "sites": [["Pt", "1a", 0, 0, 0], ["O", "2d", "1/3", "2/3", 0.2308]], "relaxed_in": "r²SCAN+rVV10", "starting_structure": "a calculated one from the Materials Project"}, "values": {"r²SCAN_gap_without_the_coupling_eV": 1.68, "r²SCAN_gap_with_the_coupling_eV": 1.71, "valence_top_at": "near k = (0.01, 0.14, 0.46)", "conduction_bottom_at": "near k = (0, 0.35, 0.31)", "valence_spin_splitting_meV": 0, "valence_spin_splitting_coefficient_α_eV_Å": 0, "conduction_spin_splitting_meV": 0, "conduction_spin_splitting_coefficient_α_eV_Å": 0}, "measured": ["Measured on PtO2 (P-3m1): band gap 1.8 eV (nanostructure, quoted from Jin et al.)."], "ground_state": {"method": "r²SCAN+rVV10", "program": "dft", "energy_above_hull_meV_per_atom": 69, "magnetic_order": "none"}, "notes_on_the_results": {"notes": ["Without the coupling, neither edge is a threefold level that lies clear of the other bands, so no split-off energy is given.", "The remaining notes are on the crystal's structure and ground state.", "The crystal lies 69 meV per atom above another structure of this formula, a measured one (COD 1530633) in space group Pnnm."]}, "run_times": {"this_property": ["r²SCAN single point, 2 runs (3 atoms): 4 s (288 k-points) and 7 s (1,152 k-points) on 4 vCPUs (AMD EPYC).", "r²SCAN single point with band energies, 3 runs (3 atoms, 288 k-points): from 4 s (bands at 30 k-points) to 5 s (bands at 80 k-points) on 4 vCPUs (AMD EPYC), summing to 14 s.", "r²SCAN+SOC single point with band energies (3 atoms, 288 k-points, with a search for the band edges over many further k-points): 9 s on 4 vCPUs (AMD EPYC).", "Together these used 2.3 vCPU-minutes."]}}